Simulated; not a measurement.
{"formula": "MgNiGe2O6", "space_group": "C2/c", "property": "altermagnetism and spin splitting", "method": {"name": "r²SCAN+U (U = 2.4 eV on Ni)", "program": "dft", "known_error": "Its classing of a given order agreed with a second analysis for all 137 antiferromagnets in our tests, so it is as sure as the calculated order and structure."}, "notes": ["The remaining notes are on the crystal's structure and ground state.", "In our tests on oxides of divalent Mn or Ni, the gap in r²SCAN with a U was mostly too narrow, by up to 1.8 eV.", "r²SCAN+U can choose the wrong magnetic order, or give one to a crystal that really has none."], "values": {"is_altermagnet": false, "largest_spin_moment_within_a_sphere_μB": 1.71}, "structure": {"cell": {"a": 10.534, "b": 8.825, "c": 5.483, "beta": 113.36}, "sites": [["Mg", "4e", 0, 0.2416, 0.25], ["Ni", "4e", 0, 0.5916, 0.25], ["Ge", "8f", 0.2097, 0.0929, 0.7064], ["O", "8f", 0.1104, 0.4078, 0.1581], ["O", "8f", 0.1179, 0.2585, 0.6551], ["O", "8f", 0.1458, 0.0468, 0.3595]], "relaxed_in": "r²SCAN+U (U = 2.4 eV on Ni)", "starting_structure": "a calculated one from the Alexandria database"}, "ground_state": {"method": "r²SCAN+U", "program": "dft", "energy_above_hull_meV_per_atom": 54, "magnetic_order": "antiferromagnetic"}, "notes_on_the_results": {"notes": ["In the calculated order, spins are parallel out to 5.48 Å, and opposed in all of the Ni–Ni pairs at 5.62 Å and in all at 6.87 Å. The real crystal's pattern can be another.", "It isn't an altermagnet, since a translation takes one spin's atoms to the other's, which makes the two spins' bands the same at every k-point. None of the orders that were searched is one.", "The remaining notes are on the crystal's structure and ground state.", "Another structure of this formula, one from the Materials Project in space group C2/c too but with its atoms arranged differently, lies 41 meV per atom below the crystal."]}}